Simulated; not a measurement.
{"formula": "La3YGe2C", "space_group": "Immm", "property": "plasma frequency and Fermi velocity", "method": {"name": "r²SCAN", "program": "The DFT code and BoltzTraP2 26.3.1", "known_error": "In our tests on 28 metals, its plasma frequencies missed the measured ones by 13% in the median and were mostly too high, most of all in the magnets Fe and FeSn, at 1.7 and 2.6 times the measured."}, "notes": ["BoltzTraP2 interpolated the bands from 1235 irreducible k-points. The sums over the Fermi surface are at 300 K, without spin–orbit coupling. The plasma frequency is Drude's, unscreened. All electrons are taken to have one mean free path λ, which isn't calculated. Correlations that make electrons heavier are left out."], "caution": "Some of these results are doubtful; see the notes after them.", "structure": {"cell": {"a": 4.816, "b": 4.958, "c": 16.133}, "sites": [["La", "2a", 0, 0, 0], ["La", "4j", 0.5, 0, 0.3303], ["Y", "2c", 0.5, 0.5, 0], ["Ge", "4j", 0.5, 0, 0.1349], ["C", "2d", 0.5, 0, 0.5]], "relaxed_in": "r²SCAN", "starting_structure": "a calculated one from the Alexandria database"}, "values": {"plasma_frequency_eV": 1.13, "rms_fermi_velocity_1e5_m_per_s": 3.22, "resistivity_times_mean_free_path_1e-16_ohm_m2": 138, "lowest_plasma_frequency_eV": 1.08, "highest_plasma_frequency_eV": 1.2, "resistivity_times_mean_free_path_along_best_axis_1e-16_ohm_m2": 130, "resistivity_times_mean_free_path_along_worst_axis_1e-16_ohm_m2": 146}, "ground_state": {"method": "r²SCAN", "program": "dft", "energy_above_hull_meV_per_atom": 74, "magnetic_order": "none"}, "notes_on_the_results": {"notes": ["The plasma frequency is 1.20 eV along b, 1.12 along c and 1.08 along a, with a root mean square of 1.13. On their own k-mesh, these sums have 0.13 states per eV and atom at the Fermi level.", "The resistivity times λ is 130 × 10⁻¹⁶ Ω m² along b, 140 along a and 146 along c, with a harmonic mean of 138.", "In this method it has few carriers, whose number rests on a slight overlap of the bands, so these figures are only rough."]}, "run_times": {"this_property": ["r²SCAN single point with band energies (7 atoms, 240 k-points, bands at 73 k-points): 23 s on 4 vCPUs (AMD EPYC).", "r²SCAN single point with band energies, 6 runs (7 atoms, 240 k-points): from 6 s (bands at 192 k-points) to 27 s (bands at 1,235 k-points) on 16 vCPUs (AMD EPYC), summing to 80 s.", "BoltzTraP2, band interpolation and Boltzmann transport, 4 runs (7 atoms): from 4 s (6 bands, 73 irreducible k-points) to 13 s (6 bands, 1,235 irreducible k-points) on 4 vCPUs (AMD EPYC), summing to 26 s.", "Together these used 25 vCPU-minutes."]}}